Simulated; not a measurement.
{"subject": "A step of wet etching: the Si–C bond of SiF₃–CH₂OH, attacked in water by F⁻, with 3 further water molecules", "context": "The cluster is a free molecule that stands for one site of a low-k film, as made or after a plasma, with no lattice to hold it. The etchant is met in ammonium fluoride and buffered HF. Clusters and etchants are crossed systematically, so this needn't be a workable etch, and one step's rate isn't a film's etch rate.", "cluster_smiles": "O[CH2:2][Si:1](F)(F)F", "etchant_smiles": "[F-:3]", "numbered_atoms": "1 is the centre, 2 leaves it, and 3 or an atom like it attacks. Protons on N, O, S and halogens are free to move, so the names are of the starting forms.", "total_charge": -1, "method": {"search": "A learned potential (OrbMol-v2), with a correction for the solvent that we fitted to DFT, searched at random for the complexes, intermediates and saddles, with protons passing directly or by way of the other molecules. It kept only paths on which the named etchant breaks the named bond, though a water may bind the centre too, and which leave the cluster's other bonds whole. So an attack by another of the molecules, on another bond or on a capping group may be faster. Most of that search ran on a quicker network that we taught to copy the potential, which then refined the lowest. All structures are closed shells, so no path by way of radicals, or of the solid's own electrons and holes, was searched.", "structures_and_vibrations": "B3LYP-D4 in PySCF, in a C-PCM continuum of water with SMD's radii (but at least 2 Å for metals), then converged the lowest candidates, followed each saddle downhill to both its ends by relaxations in short steps, and gave the vibrations, by differences of its forces. Its basis is def2-SVP on H to F, and def2-TZVP on heavier atoms without the main groups' f functions, with diffuse functions on N, chalcogens and halogens. Every structure, vibration and energy here is from DFT or beyond. ", "energies": "Final energies are single points by PySCF, in the def2-TZVPD basis with density fitting, in SMD's continuum of water at 25 °C, with SMD18's radii for Br and I and at least 2 Å for each metal. Elements past Kr have def2's scalar-relativistic core potentials, and there is no other relativity, no spin–orbit coupling and no counterpoise correction. The second continuum is C-PCM, with 1.2 times the van der Waals radii (1.32 Å for H, and at least 2.4 Å for metals) and no surface tensions. The values in a vacuum are on the same structures. There most ions with two or more negative charges don't bind their last electrons, which only the basis holds in. CCSD(T) is a composite estimate of its basis limit in a vacuum, with ωB97M-V's solvation energy added: Hartree–Fock in quadruple zeta, MP2's correlation extrapolated from triple and quadruple zeta (both by PySCF), and Psi4's DLPNO-CCSD(T) less its local MP2 in triple zeta, with its normal cut-offs, but for a tight one on pairs and looser ones on triples. The bases are jun-cc-pV(n+d)Z for H, B to F and Al to Cl, cc-pwCVnZ for the d block, and aug-cc-pwCVnZ less its highest diffuse shell for the heavier p block, with core potentials from Cu on. The d block's outer cores and the heavier p block's d shells are correlated, and other cores are frozen. On 14 small reactions of ours, the local approximation was 0.014 eV (0.6% of their mean size) from canonical CCSD(T) on average, and at most 0.04 eV (3%), and bound every complex a little too weakly.", "charges_and_bond_orders": "Charges, Wiberg's bond orders (both in intrinsic atomic orbitals) and frontier levels are ωB97M-V's in SMD. Atoms are numbered by their lines in that point's own structure, and angles are in degrees.", "free_energies": "A free energy adds to each method's energy the zero-point and thermal terms of a rigid rotor and harmonic oscillator, with Grimme's free-rotor entropy for soft modes, at 1 mol/L. Each state is the lowest arrangement that was found for it, with no symmetry number or entropy of conformers, so values are for one bond. Changes of conformer and of hydrogen bonds, the moves of protons away from an intermediate's centre or within the reactants' and products' complexes, and a metal's uptake of water are all taken to be fast.", "barriers_and_rates": "The barrier is the largest rise in free energy along the path, from the separate reactants, their complex, or any intermediate that is reached before that rise's top. B3LYP-D4, with estimated thermal terms, judges which minima off the path are so reached. But where such a minimum seemed deep enough to raise the barrier, and its way in lay within about 30 kJ/mol of that top, ωB97M-V at 25 °C settles it for all methods. Every method's barrier is along the path that is lowest by ωB97M-V, which needn't be its own lowest. Rates are Eyring's, with no tunnelling or recrossing. The continuum is that of pure water at 25 °C at every temperature, which is a rough stand-in for a hot or concentrated bath, and its own entropy is counted in the energy. Bringing molecules together costs a gas's entropy here, so a barrier from the separate reactants probably grows too fast with temperature, by roughly 15 kJ/mol in 100 K, and these rates give no reliable activation energy."}, "known_errors": "These calculations missed their check against measurements, in every method. On 31 measured rates of molecules in water, ωB97M-V's barriers are 13 kJ/mol (17%) off on average, which is over a hundredfold in rate. It orders 49 of 53 clearly different pairs of molecules' rates rightly, but its differences are about as far off as the measured ones are large. Against 19 etch rates of Si, Ge and their compounds, each taken as one site's barrier, it's 27 kJ/mol (30%) off, and orders only 16 of 21 clear pairs rightly, so it doesn't predict selectivities. Its 22 activation energies are 30 kJ/mol (51%) too low on average. No molecule tested an oxidation, fluoride's attack on Si, or any bond of Si or Ge but Si–O, and nothing tested HfO₂, ZrO₂, a low-k film or any III–V compound but AlN. In our own tests, three new searches in place of the one, with an earlier and less thorough way of following them up, moved 102 barriers by 4 kJ/mol (6%) on average, 13 of them by over 10, and by at most 26. Converging and vibrating the structures again in a triple-zeta basis on every atom moved 21 smaller cases' barriers by 1.2 kJ/mol (1.4%) on average, and by at most 4. The forces leave out the grid's response. Adding it, on a finer grid, moved 34 structures' free energies by 0.3 kJ/mol on average (0.4% of a typical barrier), and by at most 3.", "separate_reactants": {"about": "The zero of every level is the cluster alone at 1 mol/L, and the etchant together with its waters at 1 mol/L, each in the continuum.", "cluster": {"centre": "Si3", "centre's_charge": 2.05, "centre's_neighbours": [{"atoms": "Si3–C2", "group": "CH₂(O), which leaves", "length_ang": 1.845, "bond_order": 0.8, "charge": -0.49}, {"atoms": "Si3–F4", "group": "F", "length_ang": 1.594, "bond_order": 0.66, "charge": -0.57, "hydrogen_bonds_accepted": 0, "angle_from_the_leaving_atom": 113}, {"atoms": "Si3–F5", "group": "F", "length_ang": 1.594, "bond_order": 0.66, "charge": -0.57, "hydrogen_bonds_accepted": 0, "angle_from_the_leaving_atom": 113}, {"atoms": "Si3–F6", "group": "F", "length_ang": 1.593, "bond_order": 0.66, "charge": -0.57, "hydrogen_bonds_accepted": 0, "angle_from_the_leaving_atom": 111}], "highest_filled_eV": -10.919, "lowest_empty_eV": 0.806}, "etchant_with_its_waters": {"molecules": "F⁻ + 3 H₂O", "highest_filled_eV": -11.043, "imaginary_modes_counted_as_real_per_cm": ["44i"]}}, "mechanism": "associative: the centre takes a new group, and the bond breaks afterwards", "lowest_path_found": [{"point": "the reactants' complex", "molecules": "SiCH₃OF₃ + F⁻ + 3 H₂O", "free_energy_at_25_C_kJ_per_mol": {"ωB97M-V": 27.6, "PBE0-D3(BJ)": 26.7, "r²SCAN-D4": 20.2, "LC-ωPBE-D3(BJ)": 32.7, "CCSD(T)": 31.3, "ωB97M-V in C-PCM": 25.9}, "energy_without_thermal_terms_by_ωB97M-V_kJ_per_mol": -39.7, "centre": "Si3", "centre's_charge": 1.98, "centre's_neighbours": [{"atoms": "Si3–C2", "group": "CH₂(O), which leaves", "length_ang": 1.857, "bond_order": 0.82, "charge": -0.48}, {"atoms": "Si3–F4", "group": "F", "length_ang": 1.6, "bond_order": 0.65, "charge": -0.57, "hydrogen_bonds_accepted": 0, "angle_from_the_leaving_atom": 112}, {"atoms": "Si3–F5", "group": "F", "length_ang": 1.594, "bond_order": 0.66, "charge": -0.57, "hydrogen_bonds_accepted": 0, "angle_from_the_leaving_atom": 115}, {"atoms": "Si3–F6", "group": "F", "length_ang": 1.598, "bond_order": 0.65, "charge": -0.57, "hydrogen_bonds_accepted": 0, "angle_from_the_leaving_atom": 112}], "imaginary_modes_counted_as_real_per_cm": ["16i"]}, {"point": "held point 1", "what": "No lower saddle was found for this part, in which Si3–F7 forms. In its place this is the structure relaxed with Si3–F7 held apart, from which DFT falls to the bonded side when it's let go.", "force_left_on_that_bond_eV_per_ang": 0.03, "free_energy_at_25_C_kJ_per_mol": {"ωB97M-V": 27.8, "PBE0-D3(BJ)": 26.0, "r²SCAN-D4": 20.1, "LC-ωPBE-D3(BJ)": 32.4, "CCSD(T)": 30.7, "ωB97M-V in C-PCM": 27.4}, "energy_without_thermal_terms_by_ωB97M-V_kJ_per_mol": -40.0, "centre": "Si3", "centre's_charge": 1.99, "centre's_neighbours": [{"atoms": "Si3–C2", "group": "CH₂(O), which leaves", "length_ang": 1.858, "bond_order": 0.82, "charge": -0.48}, {"atoms": "Si3–F4", "group": "F", "length_ang": 1.594, "bond_order": 0.66, "charge": -0.57, "hydrogen_bonds_accepted": 0, "angle_from_the_leaving_atom": 114}, {"atoms": "Si3–F5", "group": "F", "length_ang": 1.6, "bond_order": 0.65, "charge": -0.57, "hydrogen_bonds_accepted": 0, "angle_from_the_leaving_atom": 110}, {"atoms": "Si3–F6", "group": "F", "length_ang": 1.597, "bond_order": 0.66, "charge": -0.57, "hydrogen_bonds_accepted": 0, "angle_from_the_leaving_atom": 115}, {"atoms": "Si3–F7", "group": "F", "length_ang": 3.279, "bond_order": 0, "charge": -0.69, "hydrogen_bonds_accepted": 3, "angle_from_the_leaving_atom": 71}]}, {"point": "intermediate 1", "what": "an adduct", "molecules": "SiCH₃OF₄⁻ + 3 H₂O", "free_energy_at_25_C_kJ_per_mol": {"ωB97M-V": -30.5, "PBE0-D3(BJ)": -24.9, "r²SCAN-D4": -32.9, "LC-ωPBE-D3(BJ)": -23.1, "CCSD(T)": -27.8, "ωB97M-V in C-PCM": -34.9}, "energy_without_thermal_terms_by_ωB97M-V_kJ_per_mol": -106.7, "centre": "Si3", "centre's_charge": 1.94, "centre's_neighbours": [{"atoms": "Si3–C2", "group": "CH₂(O), which leaves", "length_ang": 1.887, "bond_order": 0.75, "charge": -0.49}, {"atoms": "Si3–F4", "group": "F", "length_ang": 1.647, "bond_order": 0.59, "charge": -0.59, "hydrogen_bonds_accepted": 1, "angle_from_the_leaving_atom": 122}, {"atoms": "Si3–F5", "group": "F", "length_ang": 1.715, "bond_order": 0.5, "charge": -0.64, "hydrogen_bonds_accepted": 0, "angle_from_the_leaving_atom": 92}, {"atoms": "Si3–F6", "group": "F", "length_ang": 1.639, "bond_order": 0.61, "charge": -0.6, "hydrogen_bonds_accepted": 0, "angle_from_the_leaving_atom": 123}, {"atoms": "Si3–F7", "group": "F", "length_ang": 1.719, "bond_order": 0.48, "charge": -0.63, "hydrogen_bonds_accepted": 1, "angle_from_the_leaving_atom": 90}]}, {"point": "saddle 1", "what": "Between the two ends of its descents, Si3–O10 forms.", "unstable_mode_per_cm": "65i", "that_mode_mostly_changes": ["Si3–O10"], "free_energy_at_25_C_kJ_per_mol": {"ωB97M-V": -7.6, "PBE0-D3(BJ)": 2.5, "r²SCAN-D4": -8.3, "LC-ωPBE-D3(BJ)": 2.3, "CCSD(T)": -2.8, "ωB97M-V in C-PCM": -17.0}, "energy_without_thermal_terms_by_ωB97M-V_kJ_per_mol": -83.3, "centre": "Si3", "centre's_charge": 1.92, "centre's_neighbours": [{"atoms": "Si3–C2", "group": "CH₂(O), which leaves", "length_ang": 1.905, "bond_order": 0.73, "charge": -0.47}, {"atoms": "Si3–F4", "group": "F", "length_ang": 1.65, "bond_order": 0.57, "charge": -0.62, "hydrogen_bonds_accepted": 0, "angle_from_the_leaving_atom": 107}, {"atoms": "Si3–F5", "group": "F", "length_ang": 1.659, "bond_order": 0.58, "charge": -0.61, "hydrogen_bonds_accepted": 0, "angle_from_the_leaving_atom": 151}, {"atoms": "Si3–F6", "group": "F", "length_ang": 1.721, "bond_order": 0.49, "charge": -0.64, "hydrogen_bonds_accepted": 0, "angle_from_the_leaving_atom": 91}, {"atoms": "Si3–F7", "group": "F", "length_ang": 1.702, "bond_order": 0.51, "charge": -0.65, "hydrogen_bonds_accepted": 0, "angle_from_the_leaving_atom": 89}, {"atoms": "Si3–O10", "group": "OH₂", "length_ang": 2.772, "bond_order": 0.08, "charge": -0.8, "hydrogen_bonds_accepted": 0, "angle_from_the_leaving_atom": 79}]}, {"point": "intermediate 2", "what": "an adduct", "molecules": "SiCH₅O₂F₄⁻ + 2 H₂O", "free_energy_at_25_C_kJ_per_mol": {"ωB97M-V": -11.1, "PBE0-D3(BJ)": -0.4, "r²SCAN-D4": -13.6, "LC-ωPBE-D3(BJ)": -3.2, "CCSD(T)": -2.9, "ωB97M-V in C-PCM": -19.4}, "energy_without_thermal_terms_by_ωB97M-V_kJ_per_mol": -95.2, "centre": "Si3", "centre's_charge": 1.89, "centre's_neighbours": [{"atoms": "Si3–C2", "group": "CH₂(O), which leaves", "length_ang": 1.928, "bond_order": 0.69, "charge": -0.48}, {"atoms": "Si3–F4", "group": "F", "length_ang": 1.701, "bond_order": 0.52, "charge": -0.64, "hydrogen_bonds_accepted": 0, "angle_from_the_leaving_atom": 172}, {"atoms": "Si3–F5", "group": "F", "length_ang": 1.695, "bond_order": 0.52, "charge": -0.65, "hydrogen_bonds_accepted": 0, "angle_from_the_leaving_atom": 96}, {"atoms": "Si3–F6", "group": "F", "length_ang": 1.706, "bond_order": 0.49, "charge": -0.66, "hydrogen_bonds_accepted": 0, "angle_from_the_leaving_atom": 90}, {"atoms": "Si3–F7", "group": "F", "length_ang": 1.736, "bond_order": 0.47, "charge": -0.65, "hydrogen_bonds_accepted": 1, "angle_from_the_leaving_atom": 91}, {"atoms": "Si3–O9", "group": "OH₂", "length_ang": 2.012, "bond_order": 0.33, "charge": -0.71, "hydrogen_bonds_accepted": 0, "angle_from_the_leaving_atom": 89}]}, {"point": "saddle 2", "what": "Between the two ends of its descents, Si3–C2 breaks and H18 moves from O10 to C2.", "unstable_mode_per_cm": "1505i", "that_mode_mostly_changes": ["C2–H18", "O10–H18"], "free_energy_at_25_C_kJ_per_mol": {"ωB97M-V": 94.5, "PBE0-D3(BJ)": 95.6, "r²SCAN-D4": 76.6, "LC-ωPBE-D3(BJ)": 100.6, "CCSD(T)": 105.7, "ωB97M-V in C-PCM": 86.8}, "energy_without_thermal_terms_by_ωB97M-V_kJ_per_mol": 19.9, "centre": "Si3", "centre's_charge": 1.98, "centre's_neighbours": [{"atoms": "Si3–C2", "group": "CH₂(O), which leaves", "length_ang": 2.248, "bond_order": 0.32, "charge": -0.47}, {"atoms": "Si3–F4", "group": "F", "length_ang": 1.661, "bond_order": 0.56, "charge": -0.63, "hydrogen_bonds_accepted": 0, "angle_from_the_leaving_atom": 173}, {"atoms": "Si3–F5", "group": "F", "length_ang": 1.696, "bond_order": 0.51, "charge": -0.63, "hydrogen_bonds_accepted": 0, "angle_from_the_leaving_atom": 86}, {"atoms": "Si3–F6", "group": "F", "length_ang": 1.674, "bond_order": 0.54, "charge": -0.63, "hydrogen_bonds_accepted": 0, "angle_from_the_leaving_atom": 91}, {"atoms": "Si3–F7", "group": "F", "length_ang": 1.679, "bond_order": 0.52, "charge": -0.64, "hydrogen_bonds_accepted": 0, "angle_from_the_leaving_atom": 86}, {"atoms": "Si3–O10", "group": "OH₂", "length_ang": 1.833, "bond_order": 0.44, "charge": -0.83, "hydrogen_bonds_accepted": 0, "angle_from_the_leaving_atom": 78}], "other_changing_bonds": [{"atoms": "C2–H18", "length_ang": 1.438, "bond_order": 0.35}, {"atoms": "O10–H18", "length_ang": 1.206, "bond_order": 0.41}]}, {"point": "the products' complex", "molecules": "SiHOF₄⁻ + CH₄O + 2 H₂O", "free_energy_at_25_C_kJ_per_mol": {"ωB97M-V": -136.2, "PBE0-D3(BJ)": -128.4, "r²SCAN-D4": -143.4, "LC-ωPBE-D3(BJ)": -127.1, "CCSD(T)": -137.5, "ωB97M-V in C-PCM": -149.7}, "energy_without_thermal_terms_by_ωB97M-V_kJ_per_mol": -211.2, "centre": "Si3", "centre's_charge": 2.04, "centre's_neighbours": [{"atoms": "Si3–C2", "group": "CH₃(O), which leaves", "length_ang": 4.035, "bond_order": 0, "charge": -0.21}, {"atoms": "Si3–F4", "group": "F", "length_ang": 1.7, "bond_order": 0.52, "charge": -0.65, "hydrogen_bonds_accepted": 0}, {"atoms": "Si3–F5", "group": "F", "length_ang": 1.642, "bond_order": 0.58, "charge": -0.61, "hydrogen_bonds_accepted": 0}, {"atoms": "Si3–F6", "group": "F", "length_ang": 1.692, "bond_order": 0.52, "charge": -0.65, "hydrogen_bonds_accepted": 0}, {"atoms": "Si3–F7", "group": "F", "length_ang": 1.642, "bond_order": 0.59, "charge": -0.61, "hydrogen_bonds_accepted": 0}, {"atoms": "Si3–O10", "group": "OH", "length_ang": 1.657, "bond_order": 0.71, "charge": -0.91, "hydrogen_bonds_accepted": 1}], "imaginary_modes_counted_as_real_per_cm": ["25i"]}], "barrier": {"at_25_C_kJ_per_mol": {"ωB97M-V": 125.0, "PBE0-D3(BJ)": 120.5, "r²SCAN-D4": 109.4, "LC-ωPBE-D3(BJ)": 123.6, "CCSD(T)": 133.5, "ωB97M-V in C-PCM": 121.7}, "range_over_the_methods_kJ_per_mol": 24.1, "that_range_as_percent_of_ωB97M-V's_barrier": 19, "by_ωB97M-V_it_runs": "from intermediate 1 to saddle 2", "its_parts_by_ωB97M-V_kJ_per_mol": {"energy_in_a_vacuum": 155.8, "the_continuum": -29.3, "zero_point_energy": -7.7, "thermal_enthalpy": -4.8, "minus_T_times_entropy": 10.9}, "the_same_rise_by_the_structures'_B3LYP-D4_kJ_per_mol": 136.7}, "rates": [{"celsius": 25, "barrier_by_ωB97M-V_kJ_per_mol": 125.0, "log10_of_the_rate_per_second_with_1_mol_per_L_of_etchant": {"ωB97M-V": -9.1, "PBE0-D3(BJ)": -8.3, "r²SCAN-D4": -6.4, "LC-ωPBE-D3(BJ)": -8.9, "CCSD(T)": -10.6, "ωB97M-V in C-PCM": -8.5}, "log10_of_the_dilute_rate_constant_from_the_separate_reactants_by_ωB97M-V_L_per_mol_s": -3.8}, {"celsius": 80, "barrier_by_ωB97M-V_kJ_per_mol": 126.6, "log10_of_the_rate_per_second_with_1_mol_per_L_of_etchant": {"ωB97M-V": -5.9, "PBE0-D3(BJ)": -5.2, "r²SCAN-D4": -3.6, "LC-ωPBE-D3(BJ)": -5.7, "CCSD(T)": -7.1, "ωB97M-V in C-PCM": -5.4}}], "net_reaction": {"about": "That bond's reaction with the neutral reagent, between separate molecules in the continuum with no explicit water, each at 1 mol/L but for water, which is pure. Against eight measured equilibria, ωB97M-V's net reactions are 28 kJ/mol (109%) too favourable for the four in which HF replaces a borate's OH, and 6 (47%) off on average for the rest. Against the NBS tables (Wagman et al., J. Phys. Chem. Ref. Data 11, Suppl. 2, 1982), ωB97M-V in SMD hydrates a lone HF 14 kJ/mol (43%) too weakly, and a water 4 kJ/mol (16%) too strongly, which by itself makes the side with HF too high.", "smiles": "F + OC[Si](F)(F)F >> CO + F[Si](F)(F)F", "free_energy_at_25_C_kJ_per_mol": {"ωB97M-V": -121.8, "PBE0-D3(BJ)": -116.5, "r²SCAN-D4": -130.1, "LC-ωPBE-D3(BJ)": -115.6, "CCSD(T)": -128.4, "ωB97M-V in C-PCM": -125.8}, "energy_without_thermal_terms_by_ωB97M-V_kJ_per_mol": -121.4}, "other_saddles_or_held_points": {"about": "These are the structures' own B3LYP-D4 energies, with no thermal terms, above the reactants' complex. None is on the paths above.", "list": [{"between": ["the products' complex", "intermediate 1"], "is_a_saddle": true, "energy_kJ_per_mol": 99.8, "changing_bonds_ang": ["C–Si 2.19", "C–H 1.43", "Si–O 1.89", "O–H 1.21"]}]}, "starts_in_the_search": 8579, "series": ["SiF₃ bound to an organic group, in which what changes is the group that leaves", "SiF₃–CH₂OH with each etchant"], "structures_ang": {"the separate cluster": ["O -0.193 0.431 1.613", "C -0.489 0.531 0.222", "Si 0.555 -0.676 -0.704", "F 2.118 -0.425 -0.519", "F 0.308 -2.189 -0.265", "F 0.264 -0.604 -2.269", "H -0.731 1.080 2.092", "H -1.551 0.310 0.005", "H -0.282 1.542 -0.176"], "the reactants' complex": ["O 0.366 1.492 -0.652", "C -1.056 1.474 -0.598", "Si -1.728 0.535 0.856", "F -1.667 1.385 2.210", "F -0.968 -0.825 1.196", "F -3.268 0.155 0.660", "F 1.098 -0.785 -1.488", "O 1.814 1.101 1.725", "O 2.253 -1.497 0.723", "O -1.268 -1.876 -1.744", "H 0.684 0.605 -1.014", "H -1.496 1.065 -1.525", "H -1.423 2.511 -0.511", "H 1.335 1.414 0.928", "H 2.040 0.175 1.486", "H 1.841 -1.269 -0.159", "H 3.176 -1.710 0.525", "H -0.358 -1.488 -1.637", "H -1.375 -2.461 -0.980"], "held point 1": ["O -0.484 1.463 0.604", "C -1.352 1.217 -0.492", "Si -1.366 -0.526 -1.137", "F -1.229 -1.645 -0.010", "F -2.753 -0.820 -1.878", "F -0.254 -0.858 -2.234", "F 1.602 0.157 0.079", "O -0.780 -0.072 2.948", "O 2.452 0.792 -2.300", "O 1.458 -1.552 2.028", "H 0.406 1.032 0.416", "H -1.137 1.887 -1.348", "H -2.386 1.443 -0.180", "H -0.030 -0.668 2.730", "H -0.806 0.530 2.172", "H 1.781 0.436 -2.901", "H 2.131 0.535 -1.394", "H 1.200 -2.408 1.656", "H 1.547 -0.943 1.242"], "intermediate 1": ["O -1.484 -1.404 -0.690", "C -0.447 -1.389 0.308", "Si 1.322 -1.205 -0.320", "F 1.954 0.254 -0.750", "F 0.849 -1.461 -1.948", "F 2.363 -2.465 -0.443", "F 1.863 -0.947 1.291", "O 0.091 2.421 -0.038", "O 0.835 1.434 2.488", "O -2.278 1.216 -0.784", "H -1.068 -1.616 -1.542", "H -0.497 -2.316 0.910", "H -0.664 -0.564 1.004", "H -0.759 2.006 -0.325", "H 0.778 1.908 -0.496", "H 0.515 1.836 1.649", "H 1.229 0.591 2.197", "H -2.054 0.253 -0.824", "H -2.547 1.448 -1.685"], "saddle 1": ["O 0.362 0.920 1.493", "C -0.001 -0.457 1.258", "Si -1.844 -0.803 0.927", "F -2.543 -1.189 2.370", "F -3.126 -0.933 -0.118", "F -2.220 0.870 1.069", "F -1.431 -2.407 0.538", "O 2.359 1.654 -0.164", "O 1.720 -0.142 -2.120", "O -1.000 -0.007 -1.590", "H -0.448 1.448 1.392", "H 0.613 -0.845 0.433", "H 0.273 -1.043 2.155", "H 1.638 1.431 0.483", "H 2.032 0.517 -1.449", "H 1.945 0.246 -2.979", "H -0.047 -0.104 -1.824", "H -1.466 -0.620 -2.176", "H 3.186 1.465 0.304"], "intermediate 2": ["O -0.791 1.519 -0.710", "C -0.392 0.250 -1.298", "Si 1.495 -0.128 -1.187", "F 3.102 -0.604 -0.902", "F 1.958 0.855 -2.487", "F 1.287 -1.510 -2.165", "F 1.729 1.160 -0.047", "O -0.523 -0.625 2.312", "O 1.142 -1.323 0.393", "O -2.445 1.034 1.341", "H -0.002 1.860 -0.251", "H -0.992 -0.547 -0.827", "H -0.686 0.275 -2.361", "H -0.931 -1.418 2.693", "H 0.490 -1.025 1.100", "H 1.967 -1.540 0.856", "H -3.224 0.567 1.004", "H -1.907 1.264 0.534", "H -1.280 -0.063 2.000"], "saddle 2": ["O -1.410 -0.840 -0.891", "C -1.445 0.534 -0.447", "Si -0.586 0.808 1.612", "F 0.218 1.023 3.050", "F -0.219 -0.847 1.541", "F -2.071 0.450 2.297", "F -1.007 2.426 1.460", "O 0.897 -1.377 -2.270", "O 2.586 -0.784 -0.190", "O 0.861 1.172 0.549", "H -1.185 -1.379 -0.114", "H -1.279 1.159 -1.345", "H -2.459 0.801 -0.110", "H 1.003 -0.729 -2.983", "H 0.028 -1.158 -1.847", "H 2.632 -1.565 0.383", "H 2.032 -1.063 -0.963", "H -0.101 0.943 -0.141", "H 1.505 0.426 0.409"], "the products' complex": ["O -0.643 -1.223 -1.194", "C -1.968 -0.718 -1.046", "Si -0.023 -0.098 2.436", "F 0.890 1.329 2.575", "F -1.396 0.804 2.425", "F -0.965 -1.502 2.361", "F 0.534 -0.571 3.905", "O 2.422 1.059 -0.390", "O 1.018 0.368 -2.651", "O 0.737 -0.531 1.029", "H 1.382 0.114 0.643", "H -1.963 0.360 -0.808", "H -2.499 -0.867 -1.997", "H 2.333 2.009 -0.219", "H 1.952 0.905 -1.247", "H 0.498 1.093 -3.031", "H 0.356 -0.213 -2.195", "H -2.511 -1.254 -0.249", "H -0.154 -1.065 -0.349"]}, "run_times": ["search by a learned potential (OrbMol-v2) plus a model of solvation, 2 runs (10 to 19 atoms): 170 to 1,388 s each on 16 vCPUs (AMD EPYC, Intel Xeon).", "convergence of saddles, with the descents to their ends, by B3LYP-D4 in C-PCM water, in PySCF, 4 runs (19 atoms): 285 to 453 s each on 8 vCPUs (AMD EPYC, Intel Xeon).", "relaxation of the lowest candidates by B3LYP-D4 in C-PCM water, in PySCF, 4 runs (19 atoms): 227 to 318 s each on 8 vCPUs (AMD EPYC, Intel Xeon).", "vibrations by B3LYP-D4 in C-PCM water, in PySCF, 7 runs (19 atoms): 220 to 346 s each on 16 vCPUs (AMD EPYC).", "def2-TZVPD single points in PySCF, in four functionals in SMD water, and in ωB97M-V also in C-PCM and a vacuum, 13 runs (2 to 19 atoms): 11 to 681 s each on 4 vCPUs (AMD EPYC, Intel Xeon).", "search by a learned potential (OrbMol-v2) plus a model of solvation, 4 runs (2 to 9 atoms): 11 to 34 s each on 4 vCPUs (AMD EPYC, Intel Xeon).", "relaxation of the lowest candidates by B3LYP-D4 in C-PCM water, in PySCF, 5 runs (2 to 10 atoms): 12 to 149 s each on 4 vCPUs (AMD EPYC, Intel Xeon).", "vibrations by B3LYP-D4 in C-PCM water, in PySCF, 5 runs (2 to 10 atoms): 7 to 79 s each on 4 vCPUs (AMD EPYC, Intel Xeon)."]}